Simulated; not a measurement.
{"formula": "Zn2MnV3O8", "space_group": "C2/m", "property": "electronic permittivity and Born charges", "method": {"name": "HSE06 perturbation theory, with the ions held, on the structure from r²SCAN+U (U = 1.7 eV on Mn and 1 eV on V), in its magnetic order", "program": "dft", "known_error": "In our tests of HSE06 on 15 magnetic insulators, beside four in which it gave no value or didn't finish, the electronic permittivity was typically 6% from the measured one, and no crystal's mean error was much over 10%, except in two compounds of Eu, whose values were 20 and 51% too high."}, "notes": ["The indices and the reflectance, at normal incidence, hold well below the gap and above the vibrations, and the polarisability is by Clausius and Mossotti's relation. A single permittivity is a mean over directions, and the single index and the reflectance follow from the mean electronic permittivity. The principal indices are listed lowest first, and the birefringence is their spread.", "Tensors have x along a and y in the plane of a and b, and a Born tensor is that of the atom at its site's listed position, with a row for each direction of the field. An element's sites are numbered in the structure's order.", "The remaining notes are on the crystal's structure and ground state.", "In our tests on oxides, the gap in r²SCAN with a U missed measured ones by 0.5 eV on average, and was about as often too wide as too narrow.", "r²SCAN+U can choose the wrong magnetic order, or give one to a crystal that really has none."], "caution": "Some of these results are doubtful; see the notes after them.", "values": {"electronic_permittivity": 4.65, "refractive_index": 2.16, "principal_refractive_indices": [2.085, 2.183, 2.202], "birefringence": 0.116, "reflectance_below_the_gap": 0.134, "electronic_polarisability_Å3_per_formula_unit": 19.6, "electronic_permittivity_tensor": [[4.43, 0, -0.16], [0, 4.85, 0], [-0.16, 0, 4.68]], "born_charges_e": [{"site": "Zn", "mean": 2.35, "tensor": [[2.32, 0, 0.02], [0, 2.41, 0], [-0.12, 0, 2.31]]}, {"site": "Mn", "mean": 3.12, "tensor": [[2.32, 0, -0.42], [0, 2.75, 0], [-0.57, 0, 4.28]]}, {"site": "V1", "mean": 3.28, "tensor": [[4.52, 0, -0.12], [0, 2.37, 0], [-0.42, 0, 2.94]]}, {"site": "V2", "mean": 3.17, "tensor": [[2.69, 0.31, 0.04], [0.13, 4.07, 0.71], [0.15, 0.58, 2.74]]}, {"site": "O1", "mean": -2.2, "tensor": [[-2.22, 0, -0.04], [0, -2.24, 0], [-0.09, 0, -2.13]]}, {"site": "O2", "mean": -2.27, "tensor": [[-2.03, 0, 0.29], [0, -2.63, 0], [0.32, 0, -2.16]]}, {"site": "O3", "mean": -2.12, "tensor": [[-2.09, 0.04, -0.02], [0.11, -2.09, -0.15], [0.11, -0.1, -2.18]]}]}, "structure": {"cell": {"a": 10.347, "b": 5.896, "c": 5.89, "beta": 123.73}, "sites": [["Zn", "4i", 0.3786, 0, 0.123], ["Mn", "2a", 0, 0, 0], ["V", "2c", 0, 0, 0.5], ["V", "4f", 0.25, 0.25, 0.5], ["O", "4i", 0.2329, 0, 0.7216], ["O", "4i", 0.2565, 0, 0.284], ["O", "8j", 0.013, 0.2276, 0.253]], "relaxed_in": "r²SCAN+U (U = 1.7 eV on Mn and 1 eV on V)", "starting_structure": "a guess, made by putting other elements into another crystal's structure, and relaxing or resizing it with learned potentials"}, "ground_state": {"method": "r²SCAN+U", "program": "dft", "energy_above_hull_meV_per_atom": 11, "magnetic_order": "ferrimagnetic"}, "notes_on_the_results": {"notes": ["Where the gap without exact exchange is narrow or closed, as it is here, HSE06's electronic permittivity can be far off.", "The structure's stability wasn't tested in HSE06. In r²SCAN+U a vibration at Γ is imaginary, at 451i cm⁻¹."]}, "run_times": {"this_property": ["HSE06 single point (14 atoms, 48 k-points, spin-polarised): 3.4 min on 16 vCPUs (Intel Xeon).", "HSE06 DFPT permittivity and Born charges with their ground state (14 atoms, 48 k-points, further k-points of its own for the field's response, spin-polarised): 6.0 min on 32 vCPUs (Intel Xeon).", "Together these used 4.1 vCPU-hours."]}}